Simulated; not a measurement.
{"formula": "ThIBr3", "space_group": "C2/m", "property": "refractive index and optical absorption", "method": {"name": "r²SCAN+rVV10 by independent particles, moved to HSE06's gap, without excitons, local fields, phonons or spin–orbit coupling", "program": "dft", "known_error": "In our tests on 54 crystals with direct gaps over 1.2 eV, it missed the refractive index measured below the gap by 3% on average, while Abbe numbers were about a quarter too high, and absorption near the edge was often only half the measured."}, "notes": ["Local fields would lower the index and the absorption most for light polarised perpendicular to its layers. In our tests on four layered semiconductors, that index less the one within the layers was 0.2 to 0.6 too high, so a large birefringence may be half the real one, and a small one many times too small or of the wrong sign. If p, d or f levels of I form a band edge, spin–orbit coupling mixes them, which can brighten a weak or forbidden transition, though not one that parity forbids, and can shrink the spread between polarisations.", "The onsets share the error of HSE06's gap. In our tests on 150 semiconductors to which it gave 1 to 4 eV, HSE06 missed the measured gap by 0.3 eV on average, and was up to about 1 eV too narrow in ionic ones.", "Coordinates of k are in the reciprocal axes of the conventional cell.", "The remaining notes are on the crystal's structure and ground state.", "The gap of a halide in r²SCAN+rVV10 is typically 25 to 35% too narrow, by our tests.", "With spin–orbit coupling a gap in r²SCAN+rVV10 is usually too narrow, so it needn't be nearer the real one than the gap without."], "caution": "Some of these results are doubtful; see the notes after them.", "values": {"refractive_index_at_long_wavelengths": 1.99, "electronic_permittivity": 3.97, "refractive_index_at_589_nm": 2.06, "refractive_index_at_589_nm_by_polarisation": {"at 33° from c": 2.03, "along b": 2.04, "at 26° from a": 2.11}, "birefringence_at_long_wavelengths": 0.068, "birefringence_at_589_nm": 0.081, "abbe_number": 20, "onset_of_direct_absorption_at_1_per_μm_eV": 4.15, "onset_above_band_gap_eV": 0.26, "onset_of_direct_absorption_at_10_per_μm_eV": 4.45, "direct_absorption_at_589_nm_per_μm": 0, "efficiency_of_an_ideal_solar_cell_0.5_μm_thick_by_direct_absorption_percent": 0.0}, "structure": {"cell": {"a": 11.595, "b": 8.987, "c": 7.436, "beta": 96.93}, "sites": [["Th", "4i", 0.2016, 0, 0.4307], ["I", "4i", 0.0643, 0, 0.7699], ["Br", "4i", 0.3362, 0, 0.1558], ["Br", "8j", 0.1358, 0.3096, 0.3368]], "relaxed_in": "r²SCAN+rVV10", "starting_structure": "a calculated one, made by putting other elements into a structure from the Materials Project or the Crystallography Open Database and relaxing it with the learned potential PET-OMat"}, "ground_state": {"method": "r²SCAN+rVV10", "program": "dft", "energy_above_hull_meV_per_atom": 41, "magnetic_order": "none"}, "notes_on_the_results": {"notes": ["Every transition is moved up by 0.79 eV, which makes the least direct gap 4.10 eV, as in HSE06. The band gap in HSE06 is 3.89 eV, and without phonons nothing is absorbed between the two.", "The transition across r²SCAN+rVV10's least direct gap, at the zone-boundary point k = (0, 0, 0.5), is weak: its Kane energy 2|p|²/m is 0.02 eV, as a mean over polarisations. The first transition at that point whose mean Kane energy is 1 eV or more lies 1.77 eV higher.", "Some polarisation reaches 1 per μm at 4.13 eV, and at 4.31 eV all of them do, a spread of 0.19 eV. The first polarisation lies at 33° from c and the last at 37° from a, 87° apart.", "Up to 11 eV, the mean ε₂, smoothed by 0.1 eV, has peaks of 4.3 at 6.5 eV, 5.6 at 7.9 eV and 4.5 at 9.1 eV.", "Spin–orbit coupling, which is left out, narrows the least direct gap by 0.16 eV, and may move the onsets by as much."]}, "run_times": {"this_property": ["HSE06 single point with band energies (10 atoms, 18 k-points, bands at 5 k-points): 15 s on 16 vCPUs (Intel Xeon).", "r²SCAN+rVV10 single point with independent-particle optics (10 atoms, 48 k-points, 139 bands, k·p interpolation between the k-points): 99 s on 4 vCPUs (Intel Xeon).", "r²SCAN+rVV10 single point with independent-particle optics (10 atoms, 48 k-points, 1 k-point for the optics, 50 empty bands): 42 s on 4 vCPUs (Intel Xeon).", "Together these used 13 vCPU-minutes."]}}